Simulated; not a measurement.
{"formula": "Ba3AuO", "space_group": "C2/m", "property": "band gap", "method": {"name": "HSE06, without phonons or spin–orbit coupling", "program": "dft", "known_error": "In our tests HSE06 closed several narrow gaps, of up to 0.3 eV, and an optical one of 0.75 eV. A zero can also be false where the real crystal has a lower symmetry."}, "notes": ["The calculation keeps the crystal's symmetry, so it could miss a gap that needs orbitals or charges to order, or atoms to pair."], "structure": {"cell": {"a": 14.302, "b": 10.666, "c": 4.648, "beta": 90.86}, "sites": [["Ba", "4i", 0.1081, 0, 0.7873], ["Ba", "8j", 0.1192, 0.3118, 0.2208], ["Au", "4i", 0.2775, 0, 0.2583], ["O", "4g", 0, 0.1642, 0]], "relaxed_in": "r²SCAN+rVV10", "starting_structure": "a calculated one from the Alexandria database"}, "values": {"band_gap_eV": 0.0, "band_gap_with_spin_orbit_eV": null}, "ground_state": {"method": "r²SCAN+rVV10", "program": "dft", "energy_above_hull_meV_per_atom": 111, "band_gap_eV": 0.0, "band_gap_with_spin_orbit_eV": 0.0, "magnetic_order": "none"}, "notes_on_the_results": {"notes": ["HSE06 with spin–orbit coupling wasn't run, since so plain a metal would have no gap with it either."]}, "run_times": {"this_property": ["HSE06 single point with band energies (10 atoms, 45 k-points, bands at 11 k-points): 30 s on 16 vCPUs (Intel Xeon)."]}}